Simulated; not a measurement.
{"formula": "Cs2KIrF6", "space_group": "Fm-3m", "property": "refractive index and optical absorption", "method": {"name": "r²SCAN with spin–orbit coupling, by independent particles, with the shift that would give HSE06's gap without the coupling, and without excitons, local fields or phonons", "program": "dft", "known_error": "In our tests it missed 15 measured gaps of compounds of Tl, Pb or Bi by 0.4 eV on average, mostly too low, and eight refractive indices were 4% too high."}, "notes": ["Each transition is smeared by 0.1 eV, which limits how well an onset is placed.", "If this gap lies between the filled and the empty d levels of Ir, excitations within that shell can absorb light far below it.", "The onsets share the error of HSE06's gap. We have no test on such crystals, and in our tests on nine compounds of Pd, Pt or Ir without moments, none an oxide, fluoride or chloride, HSE06 missed the measured gap by 0.3 eV on average, either way.", "The remaining notes are on the crystal's structure and ground state.", "In our tests on compounds of Rh, Ir, Pd, Pt or Au with oxygen or a halogen, the gap in r²SCAN was typically 30 to 50% narrower than HSE06's, which may itself be too wide.", "With spin–orbit coupling a gap in r²SCAN is usually too narrow, so it needn't be nearer the real one than the gap without."], "structure": {"cell": {"a": 9.1}, "sites": [["Cs", "8c", 0.25, 0.25, 0.25], ["K", "4a", 0, 0, 0], ["Ir", "4b", 0.5, 0.5, 0.5], ["F", "24e", 0.2782, 0, 0]], "relaxed_in": "r²SCAN", "starting_structure": "a calculated one from the Alexandria database"}, "values": {"refractive_index_at_long_wavelengths": 1.56, "electronic_permittivity": 2.43, "refractive_index_at_589_nm": 1.57, "abbe_number": 78, "onset_of_direct_absorption_at_1_per_μm_eV": 7.36, "onset_above_band_gap_eV": 2.98, "onset_of_direct_absorption_at_10_per_μm_eV": 8.96, "direct_absorption_at_589_nm_per_μm": 0, "efficiency_of_an_ideal_solar_cell_0.5_μm_thick_by_direct_absorption_percent": 0.0}, "ground_state": {"method": "r²SCAN", "program": "dft", "energy_above_hull_meV_per_atom": 0, "magnetic_order": "none"}, "notes_on_the_results": {"notes": ["Every transition is moved up by 1.63 eV, which without the coupling would make the least direct gap 4.70 eV, as in HSE06. The coupling narrows r²SCAN's least direct gap by 0.32 eV, to 2.75 eV, which the shift makes 4.38 eV. It narrows r²SCAN's band gap by 0.32 eV, and the same change turns the 4.70 eV in HSE06 into 4.38 eV.", "Direct absorption that is under 1 per μm, but can still matter in a thick piece, begins at the least direct gap of 4.38 eV.", "Up to 11 eV, the mean ε₂, smoothed by 0.1 eV, has peaks of 2.5 at 9.3 eV and 5.1 at 10.1 eV.", "Without the coupling, by the same functional and shift, absorption would reach 1 per μm at 7.45 eV, which is 2.75 eV above its band gap of 4.70 eV; the index at 589 nm would be 1.57; the Abbe number would be 77.5; a film's efficiency would be 0.0%."]}, "run_times": {"this_property": ["r²SCAN single point (10 atoms, 4×4×4 k-mesh): 5 s on 4 vCPUs (Intel Xeon).", "HSE06 single point with band energies (10 atoms, 3×3×3 k-mesh, bands at 4 k-points): 9 s on 16 vCPUs (Intel Xeon).", "r²SCAN+SOC single point with band energies (10 atoms, 4×4×4 k-mesh, with a search for the band edges over many further k-points): 6 s on 16 vCPUs (AMD EPYC).", "r²SCAN+SOC single point with independent-particle optics (10 atoms, 5×5×5 k-mesh, 30×30×30 k-mesh for the optics, 172 bands): 5.8 min on 16 vCPUs (AMD EPYC).", "r²SCAN single point with independent-particle optics (10 atoms, 5×5×5 k-mesh, 30×30×30 k-mesh for the optics, 86 bands): 39 s on 16 vCPUs (AMD EPYC).", "r²SCAN single point with independent-particle optics (10 atoms, 5×5×5 k-mesh, 86 bands, k·p interpolation between the k-points): 16 s on 4 vCPUs (Intel Xeon).", "Together these used 1.8 vCPU-hours."]}}